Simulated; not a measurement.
{"formula": "BaI2", "space_group": "P-62m", "property": "band gap", "method": {"name": "HSE06, without phonons or spin–orbit coupling, but for the values that name the coupling", "program": "dft", "known_error": "In our tests on 150 semiconductors to which it gave 1 to 4 eV, HSE06 missed the measured gap by 0.3 eV on average, and was up to about 1 eV too narrow in ionic ones."}, "notes": ["The change that spin–orbit coupling makes to the gap is from HSE06 made self-consistent with it.", "In our tests on 16 gaps under 4 eV, HSE06 with the coupling was 0.2 eV narrower than measured on average, and it can be 1 eV narrower in an ionic crystal."], "structure": {"cell": {"a": 9.151, "c": 5.142}, "sites": [["Ba", "1a", 0, 0, 0], ["Ba", "2d", "1/3", "2/3", 0.5], ["I", "3f", 0.4072, 0, 0], ["I", "3g", 0.7431, 0, 0.5]], "relaxed_in": "r²SCAN+rVV10", "starting_structure": "a calculated one from the Materials Project"}, "values": {"band_gap_eV": 3.88, "gap_type": "direct", "valence_top_at": "Γ", "conduction_bottom_at": "Γ", "least_direct_gap_eV": 3.88, "band_gap_with_spin_orbit_eV": 3.5, "least_direct_gap_with_spin_orbit_eV": 3.5}, "ground_state": {"method": "r²SCAN+rVV10", "program": "dft", "energy_above_hull_meV_per_atom": 0, "band_gap_eV": 3.35, "band_gap_with_spin_orbit_eV": 3.0, "magnetic_order": "none"}, "run_times": {"this_property": ["HSE06 single point with band energies (9 atoms, 16 k-points, bands at 2 k-points): 18 s on 16 vCPUs (AMD EPYC).", "HSE06 single point (9 atoms, 16 k-points): 13 s on 16 vCPUs (AMD EPYC).", "HSE06+SOC single point (9 atoms, 16 k-points): 72 s on 16 vCPUs (AMD EPYC).", "Together these used 27 vCPU-minutes."]}}